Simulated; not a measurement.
{"formula": "GdScO2", "space_group": "R-3m", "property": "relaxed structure and formation energy", "method": {"name": "r²SCAN", "program": "dft", "known_error": "On oxides and halides in our tests, it missed measured formation enthalpies by 0.07 eV per atom and volumes by 1% on average. Its competing phases and elements may have used any of our builds. Put on one zero, their energies agreed within 0.13 meV per atom in nine of ten, but about one magnetic run in fifty ended in another state."}, "notes": ["A learned potential took the relaxation's first steps, and DFT finished it. No distortion of lower symmetry was looked for, except any that an order of spins or orbitals brings, so the crystal may be unstable against one.", "The hull is built from a list of measured and predicted phases of these elements, in the same method. Most of those were relaxed by a learned potential and then loosely by DFT, which in a few left the potential's cell as it was.", "In our tests the cohesive energies of 22 transition metals missed by 0.4 eV per atom on average, and a compound carries its elements' errors in proportion.", "The formation energy is relative to ferromagnetic hcp Gd, hcp Sc (ferromagnetic in r²SCAN, unlike the real metal; the moments lower that metal by about 40 meV per Sc atom) and O₂ molecules.", "Our list of phases has no other structure of this formula, so none was compared.", "Its gap is called direct or indirect in the zone of the magnetic cell, which is twice as large as the crystal's primitive cell and folds its bands.", "r²SCAN can choose the wrong magnetic order, or give one to a crystal that really has none."], "caution": "Some of these results are doubtful; see the notes after them.", "values": {"formation_energy_eV_per_atom": -3.09, "energy_above_hull_meV_per_atom": 101, "cohesive_energy_eV_per_atom": 6.52, "band_gap_eV": 0.5, "gap_is_direct": false, "least_direct_gap_eV": 0.78, "density_g_per_cm3": 5.59, "volume_Å3_per_atom": 17.39, "magnetic_order": "antiferromagnetic", "kind_of_order_is_decided_in_this_method": true, "net_moment_μB_per_formula_unit": 0.0, "dimensions_of_bonding": 3, "is_polar": false, "nearest_neighbours_Å": {"Sc–O": 2.01, "Gd–O": 2.34}, "neighbours": {"Gd": "6 O at 2.34 Å [GdO₆ octahedron, angles 78 to 102°]", "Sc": "2 O at 2.01 Å (180° apart) and 6 Sc at 3.63 Å", "O": "1 Sc at 2.01 Å and 3 Gd at 2.34 Å"}, "shortest_distances_of_other_pairs_Å": {"Gd–Gd": 3.63, "Gd–Sc": 3.7}, "lowest_mixture_of_other_formulas": [{"formula": "Sc2O3", "space_group": "Ia-3", "share_of_atoms": 0.417, "formation_energy_eV_per_atom": -3.857, "structure_is_from": "the Materials Project"}, {"formula": "GdScO3", "space_group": "Pnma", "share_of_atoms": 0.417, "formation_energy_eV_per_atom": -3.801, "structure_is_from": "the Materials Project"}, {"formula": "Gd", "share_of_atoms": 0.167}], "energy_above_that_mixture_meV_per_atom": 101}, "structure": {"cell": {"a": 3.629, "c": 18.304}, "sites": [["Gd", "3a", 0, 0, 0], ["Sc", "3b", 0, 0, 0.5], ["O", "6c", 0, 0, 0.3902]], "relaxed_in": "r²SCAN", "before_relaxation": {"source": "a calculated one from the Alexandria database", "space_group": "R-3m", "cell": {"a": 3.644, "c": 18.422}, "sites": [["Gd", "3a", 0, 0, 0], ["Sc", "3b", 0, 0, 0.5], ["O", "6c", 0, 0, 0.3906]]}}, "notes_on_the_results": {"notes": ["Through its 6 O, Gd shares edges with 6 Gd. That count leaves out Sc.", "In r²SCAN, a gap as narrow as this crystal's is often half the real one, or less."]}, "run_times": {"relaxation_and_ground_state": ["The learned potential PET-OMat, first guess at the structure, which DFT may not use (4 atoms): 7 s on 4 vCPUs (Intel Xeon).", "r²SCAN single point, 8 runs (spin-polarised): from 9 s (4 atoms, 400 k-points, light settings) to 30 s (8 atoms, 289 k-points) on 4 vCPUs, summing to 2.0 min.", "r²SCAN single point, 3 runs (16 atoms, spin-polarised, light settings): from 12 s (128 k-points) to 30 s (400 k-points) on 16 vCPUs (AMD EPYC), summing to 61 s.", "r²SCAN relaxation, 4 runs (spin-polarised): from 9 s (4 atoms, 256 k-points, 5 steps) to 52 s (4 atoms, 2,916 k-points, 4 steps) on 4 vCPUs, summing to 92 s.", "r²SCAN single point with band energies, 3 runs (8 atoms, 289 k-points, spin-polarised): from 16 s (bands at 24 k-points) to 49 s (bands at 113 k-points) on 4 vCPUs (Intel Xeon), summing to 1.8 min.", "Together these used 38 vCPU-minutes."]}}